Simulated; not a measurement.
{"formula": "NaUI4", "space_group": "C2/m", "property": "magnetic ground state among collinear orders", "method": {"name": "r²SCAN+rVV10", "program": "dft", "known_error": "On compounds of Ce, Yb and the actinides in our tests, it told rightly whether a magnet has a net moment or is an antiferromagnet in 29 of 41, and gave moments to 30 of 43 that have no magnetic order. Its competing phases and elements may have used any of our builds. Put on one zero, their energies agreed within 0.13 meV per atom in nine of ten, but about one magnetic run in fifty ended in another state."}, "notes": ["The moments are spins alone, and a site's is that within a sphere whose radius is about 0.4 of its atom's shortest bond.", "The values with spin–orbit coupling rest on a further run, with no atom moved and the spins started along c. All the others leave it out. A small change in an actinide's spin doesn't show that the coupling matters little.", "A partly filled 5f shell has several states in r²SCAN, and a calculation can end in one that is up to 0.1 eV per atom above the lowest, with another gap and another ranking of the magnetic orders.", "The moments on uranium are the spins alone, without the orbital moment, which opposes the spin and is usually as large or larger. The real moments on uranium, and their order, may be quite different, or they may vanish.", "r²SCAN puts the filled 5f levels of uranium too high and the empty ones too low, so the real gap may be much wider than r²SCAN's, as it was by 1.5 to 2 eV in our tests of three dioxides.", "With spin–orbit coupling a gap in r²SCAN+rVV10 is usually too narrow, so it needn't be nearer the real one than the gap without."], "caution": "Some of these results are doubtful; see the notes after them.", "structure": {"cell": {"a": 14.259, "b": 4.539, "c": 7.797, "beta": 100.22}, "sites": [["Na", "2a", 0, 0, 0], ["U", "2d", 0, 0.5, 0.5], ["I", "4i", 0.1302, 0, 0.3815], ["I", "4i", 0.3749, 0, 0.1331]], "relaxed_in": "r²SCAN+rVV10", "starting_structure": "a calculated one from the Alexandria database"}, "values": {"magnetic_order": "ferromagnetic", "kind_of_order_is_decided_in_this_method": false, "net_moment_μB_per_formula_unit": 3.0, "magnetisation_T": 0.14, "site_moments_μB": {"U": 2.83}, "with_spin_orbit": {"sizes_of_spin_moments_μB": {"U": 2.72}, "net_spin_moment_μB_per_formula_unit": 2.9}, "without_it_on_the_same_k_points": {"sizes_of_spin_moments_μB": {"U": 2.83}, "net_spin_moment_μB_per_formula_unit": 3.0}, "list_of_orders": [{"order": "spins opposed in all of the U–U pairs at 4.54 Å, half at 7.48 Å and none at 7.80 Å", "energy_meV_per_magnetic_atom": -82}, {"order": "parallel spins", "energy_meV_per_magnetic_atom": 0}, {"order": "spins opposed in none of the U–U pairs at 4.54 Å, all at 7.48 Å and none at 7.80 Å", "energy_meV_per_magnetic_atom": 0.1}, {"order": "spins opposed in all of the U–U pairs at 4.54 Å, half at 7.48 Å and all at 7.80 Å", "energy_meV_per_magnetic_atom": 3.7}]}, "ground_state": {"method": "r²SCAN+rVV10", "program": "dft", "energy_above_hull_meV_per_atom": 49}, "notes_on_the_results": {"notes": ["By their coarse meshes of k-points, the list's energies can be several meV off.", "The magnetic order is undecided, since the states that were compared may fill their orbitals differently. The values are for the one that ends lowest.", "This is the lowest state found from 11 collinear starts. The list's distances and energies, per U, are from rougher runs with fewer k-points, on the structure relaxed from parallel spins. With the two compared states relaxed and with the full k-points, the best other state lies 5.6 meV per U higher. The gap depends on the magnetic order: on the k-points of the final runs in r²SCAN+rVV10, an order with opposed spins at +5.6 meV per U has a gap about 0.4 eV wider than the given order's. The list leaves out further states, from +86 up.", "The rougher runs and the final ones disagree by far more than their k-points explain, so they probably reached different fillings of the orbitals. So the differences from parallel spins in the list aren't couplings of the spins, and the order is in doubt."]}}